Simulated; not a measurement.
{"formula": "Cs3IO5", "space_group": "Cmcm", "property": "Seebeck coefficient against doping and temperature", "of": {"carriers": "electrons"}, "method": {"name": "Boltzmann equation at a constant relaxation time, on HSE06's bands with spin–orbit coupling, as our own script fitted them to its levels and r²SCAN's", "program": "The DFT code and BoltzTraP2 26.3.1", "known_error": "In our only tests with gaps over 1 eV in r²SCAN, on three oxides and TiCoSb, whose gaps reach 2.2 eV, it fell short of all 14 measured coefficients, typically by a third. Our checks add no k-points between the lines that a note describes, so a value can occasionally be off by several times what they show, above all where many bands cross near an edge, as in a supercell."}, "notes": ["Each mass is that of one parabolic band with as many electrons and the same conductivity or Seebeck coefficient.", "The values without an axis are for grains of all orientations side by side.", "While one sign of carrier conducts, the coefficient depends on how the relaxation time changes with energy, and not on its length. The second set of values has scattering in proportion to the density of states, which in doped crystals missed measurements by more, nearly always falling short, and sometimes had the wrong sign.", "The highest power factor is sought among the dopings of 10¹⁷ to 10²¹ per cm³ that give the coefficient the carriers' own sign, and leave the Fermi level within 0.5 eV of the gap.", "Doping only moves the Fermi level in the static crystal's bands, which is crude at 10²¹ per cm³. Phonon drag and polarons are left out, and whether the crystal can be so doped or so heated isn't calculated.", "The remaining notes are on the crystal's structure and ground state.", "The gap in r²SCAN is typically 20 to 30% too narrow, by our tests."], "structure": {"cell": {"a": 9.696, "b": 8.817, "c": 9.321}, "sites": [["Cs", "4c", 0, 0.2008, 0.25], ["Cs", "8e", 0.2711, 0, 0], ["I", "4c", 0, 0.7415, 0.25], ["O", "4c", 0, 0.5339, 0.25], ["O", "8f", 0, 0.1685, 0.5722], ["O", "8g", 0.1921, 0.7481, 0.25]], "relaxed_in": "r²SCAN", "starting_structure": "a calculated one from the Materials Cloud three-dimensional crystals database, as copied in the data set Massive Atomic Diversity"}, "values": {"net_doping_per_cm3": [1e+18, 1e+19, 1e+20, 1e+21], "seebeck_coefficient_microvolt_per_K": {"300 K": [-418, -226, -75, -22], "600 K": [-509, -313, -136, -43], "900 K": [-566, -368, -184, -62]}, "seebeck_coefficient_with_scattering_by_density_of_states_microvolt_per_K": {"300 K": [-372, -183, -43, 36], "600 K": [-456, -260, -86, 37], "900 K": [-505, -308, -122, 26]}, "seebeck_coefficient_by_axis_microvolt_per_K": {"a": {"300 K": [-418, -226, -75, -15], "600 K": [-508, -312, -135, -37], "900 K": [-564, -367, -181, -59]}, "b": {"300 K": [-418, -226, -75, -20], "600 K": [-508, -312, -135, -35], "900 K": [-564, -367, -181, -50]}, "c": {"300 K": [-419, -227, -76, -30], "600 K": [-510, -314, -138, -55], "900 K": [-569, -372, -188, -74]}}, "conductivity_over_relaxation_time_1e18_per_ohm_m_s": {"300 K": [0.049, 0.48, 4.4, 25], "600 K": [0.045, 0.45, 4.2, 23], "900 K": [0.04, 0.4, 3.7, 21]}, "conductivity_over_relaxation_time_by_axis_1e18_per_ohm_m_s": {"a": {"300 K": [0.052, 0.52, 4.7, 25], "600 K": [0.048, 0.48, 4.4, 23], "900 K": [0.043, 0.42, 3.9, 21]}, "b": {"300 K": [0.044, 0.44, 4.0, 22], "600 K": [0.041, 0.4, 3.7, 20], "900 K": [0.036, 0.36, 3.3, 18]}, "c": {"300 K": [0.05, 0.49, 4.6, 28], "600 K": [0.046, 0.46, 4.3, 26], "900 K": [0.042, 0.41, 3.9, 23]}}, "fermi_level_above_the_conduction_band_bottom_eV": {"300 K": [-0.06, 0.01, 0.13, 0.47], "600 K": [-0.18, -0.05, 0.11, 0.44], "900 K": [-0.32, -0.14, 0.07, 0.4]}, "conductivity_mass_in_electron_masses": {"300 K": [0.58, 0.58, 0.64, 1.1], "600 K": [0.62, 0.63, 0.68, 1.2], "900 K": [0.7, 0.71, 0.76, 1.4]}, "seebeck_mass_in_electron_masses": {"300 K": [0.56, 0.56, 0.56, 0.74], "600 K": [0.56, 0.56, 0.57, 0.72], "900 K": [0.58, 0.58, 0.6, 0.7]}, "highest_power_factor_over_relaxation_time_1e10_W_per_m_K2_s": {"300 K": 3.0, "600 K": 7.7, "900 K": 13}, "doping_at_that_power_factor_per_cm3": {"300 K": 3e+19, "600 K": 9e+19, "900 K": 2e+20}, "seebeck_coefficient_at_that_power_factor_microvolt_per_K": {"300 K": -136, "600 K": -144, "900 K": -149}, "gap_of_these_bands_eV": 3.99}, "ground_state": {"method": "r²SCAN", "program": "dft", "energy_above_hull_meV_per_atom": 0, "magnetic_order": "none"}, "notes_on_the_results": {"notes": ["The bands are r²SCAN's, corrected by a fit to HSE06's own levels at 35 k-points. Near the edges the fit misses a point that is left out of it by about 1 meV, on average.", "The bands have a gap of 3.99 eV, against a gap of 2.81 eV in r²SCAN with spin–orbit coupling.", "Within 0.3 eV of their bottom, the conduction bands have minima at Γ (one valley).", "The sums count the calculated bands' states within 1.2 eV of the band edges, with BoltzTraP2's limit on the Fermi function's argument (fd._FD_XMAX) set to 60. For the second set, our script finds the mean squared velocity at each energy in bins of 0.005 meV, on up to eight randomly shifted k-meshes.", "BoltzTraP2 interpolated the bands from 262 k-points that symmetry leaves distinct, and misses further points near the edges by about 1 meV. The crystal's lattice planes lie up to 9.3 Å apart, so each k-point near a band edge was put on a line of 12 across the zone, at right angles to those planes. As a check, the sums were repeated with lines of half as many, and with a Fourier series that is smoother from one line to the next, each time with other random shifts. That changes the given tables of Seebeck coefficients and conductivities by 2% or less, with a coefficient's size taken as at least 86 μV/K and at most 500."]}, "run_times": {"this_property": ["r²SCAN+SOC single point with band energies, 6 runs (18 atoms, 32 k-points): from 16 s (bands at 4 k-points) to 54 s (bands at 60 k-points) on 16 vCPUs (AMD EPYC), summing to 2.7 min.", "Gaussian-process model of a hybrid's correction to the bands, 3 runs: 2 s each on 4 vCPUs (AMD EPYC), summing to 6 s.", "HSE06+SOC single point with band energies, 2 runs (18 atoms, 8 k-points, light settings): 2.6 min (bands at 12 k-points) and 3.0 min (bands at 18 k-points) on 16 vCPUs (AMD EPYC).", "r²SCAN+SOC single point with band energies, 2 runs (18 atoms, 32 k-points): 76 s (bands at 88 k-points) and 1.7 min (bands at 89 k-points) on 16 vCPUs (Intel Xeon).", "BoltzTraP2, band interpolation and Boltzmann transport, 3 runs (18 atoms, 12 bands): from 12 s (262 irreducible k-points) to 18 s (162 irreducible k-points) on 4 vCPUs (AMD EPYC), summing to 45 s.", "BoltzTraP2, band interpolation and search for valleys (18 atoms, 12 bands, 91 irreducible k-points): 2 s on 4 vCPUs (AMD EPYC).", "Together these used 3.1 vCPU-hours."]}}